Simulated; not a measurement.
{"formula": "La3Mg3Ru2", "space_group": "C2/m", "property": "Bader charges", "method": {"name": "r²SCAN, with Bader's analysis of the density", "program": "our DFT code", "known_error": "In our tests on over 100 crystals, our DFT code's and VASP's mean charges of an element differed by 0.01 e in the median, and by about 0.3 e at most, in perchlorates, where our DFT code's match a calculation with all the electrons."}, "notes": ["Sites are numbered by element in the order of the structure's list, and are given only where an element's atoms differ by 0.05 e or more.", "A Bader charge is not an oxidation state: in a salt it's usually smaller, and in an alloy it also counts how the atoms share the space.", "Our own script averages the atoms' charges, and gives any maximum of the density on a bond between two like atoms of a non-metal or metalloid to those atoms.", "Electrons between the atoms, as in an electride, count as an atom's unless the density has a maximum there."], "values": {"mean_charges_e": {"La": 0.94, "Mg": 0.45, "Ru": -2.08}, "charges_of_unlike_sites_e": {"La1": 0.86, "La2": 0.97, "Mg1": -0.77, "Mg2": 1.06}, "mean_basin_volumes_Å3": {"La": 27.0, "Mg": 19.9, "Ru": 33.1}}, "structure": {"cell": {"a": 15.575, "b": 5.172, "c": 5.17, "beta": 96.93}, "sites": [["La", "2a", 0, 0, 0], ["La", "4i", 0.1703, 0, 0.5629], ["Mg", "2d", 0, 0.5, 0.5], ["Mg", "4i", 0.3615, 0, 0.9691], ["Ru", "4i", 0.2002, 0, 0.119]], "relaxed_in": "r²SCAN", "starting_structure": "a calculated one from the Alexandria database"}, "ground_state": {"method": "r²SCAN", "program": "our DFT code", "energy_above_hull_meV_per_atom": 45, "magnetic_order": "none"}, "run_times": {"this_property": ["Our DFT code, r²SCAN single point with Bader charges (8 atoms, 480 k-points): 14 s on 16 vCPUs (AMD EPYC)."]}}